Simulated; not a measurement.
{"material": "amorphous Y₀.₉Er₀.₁O₁.₅ on 4H-SiC", "family": "amorphous insulators on GaN and silicon carbide", "design": {"channel": "4H-SiC", "host": "Y", "guest": "Er", "share": 0.1, "nitrogen": 0}, "what": "one cell of amorphous Y₀.₉Er₀.₁O₁.₅", "formula": "Er4Y36O60", "method": "Quenched from the melt with the learned potential PET-MAD, which also gave the vibrations, and relaxed with its cell in r²SCAN (our DFT code). The gap with vibrations is from one snapshot, so its difference from the gap at rest is noisy. A gap is at Γ. It passes over one filled level for every 20 anions, and up to as many empty ones that are spread over fewer than ten atoms. The optical permittivity is from r²SCAN in VASP.", "check_against_measurements": {"summary": "Barriers for holes were compared with 18 photoemission values from three groups, mostly of simple oxides on GaN. A change of insulator within one group's values was 0.63 eV off, against 1.03 eV for predicting no change, but among the metal oxides alone it was hardly better than predicting no change. Barriers for electrons failed the same check (1.6 eV off, no better than no change), and oxynitrides, the interface's own dipole and the other properties are unchecked.", "properties": {"barrier for holes": {"bar": "missed, with an error in a change of 0.63 eV, where 0.5 was allowed and predicting no change gives 1.03", "least_change_taken_as_resolved": "0.65 eV"}}, "failed": {"barrier for electrons": "an error in a change of 1.63 eV, against a bar of 0.50 and 1.60 for predicting no change"}}, "known_limit": "Against 12 measured cases on GaN and SiC, ten of this method's conduction edges were within about 0.8 eV, as often high as low. MgO's was about 3 eV too low, and that of an oxide of Al and Ti 1.5 eV too high. So a change in the barrier for electrons between insulators was no better than predicting none. Where our DFT code holds a lanthanide's 4f shell in the core, it uses pslibrary's PAW files with an added f projector. That projector was set by agreement with VASP, so a repeat in VASP isn't wholly independent.", "caveats": ["The learned potential treated Er as Y. DFT has Er with its 4f shell in the core, so the edges leave out any 4f levels.", "By our own rule, a cell is partly crystallised if its cations' strongest Bragg peak is over half a perfect crystal's. Glassy ones have 0.15 to 0.4 of it, and some lie between.", "The hybrid's gaps of these glasses can miss those of real films by about 2 eV either way. Silica's is 9.9 eV against a measured 8.9 (Afanas'ev and Stesmans, 2000), and MgO's barriers on GaN are 2.3 eV for holes and 0.1 for electrons, against a measured 1.2 and 2.8 (Supardan and colleagues, 2019)."], "quench_ps": 13.8, "partly_crystallised": true, "density_g_cm3": 5.325, "optical_permittivity_zz": 3.724, "gap_ev": {"r2scan": 4.076, "hse06": 5.05, "dielectric_dependent_pbe0": 5.947, "dielectric_dependent_pbe0_with_vibrations": 5.721}, "cations": {"Er": {"anions_around": 5.75, "median_bond_angstrom": 2.26}, "Y": {"anions_around": 6.222, "median_bond_angstrom": 2.281}}, "largest_force_left_ev_angstrom": 0.028, "structure_from_learned_potential": {"lattice_angstrom": [[11.535, 0.0, 0.0], [0.0, 11.535, 0.0], [0.0, 0.0, 11.535]], "sites_fractional": [["O", 0.3919, 0.6298, 0.504], ["Y", 0.4695, 0.7391, 0.3604], ["O", 0.7901, 0.6963, 0.3806], ["O", 0.2079, 0.3726, 0.8309], ["Y", 0.9954, 0.2277, 0.1437], ["Y", 0.1835, 0.2084, 0.3942], ["O", 0.0692, 0.835, 0.4003], ["Y", 0.1045, 0.2741, 0.6981], ["O", 0.1389, 0.8419, 0.1412], ["O", 0.1219, 0.5857, 0.3388], ["Y", 0.4632, 0.0139, 0.4151], ["O", 0.2192, 0.1328, 0.7832], ["Y", 0.6097, 0.4651, 0.7033], ["O", 0.9187, 0.9112, 0.9348], ["O", 0.6857, 0.4094, 0.8776], ["Y", 0.4764, 0.5278, 0.1523], ["Y", 0.4359, 0.7478, 0.6468], ["Y", 0.9027, 0.0437, 0.5976], ["O", 0.8602, 0.8586, 0.1614], ["Y", 0.8899, 0.5598, 0.6876], ["O", 0.276, 0.8397, 0.6725], ["O", 0.9692, 0.6496, 0.8565], ["Y", 0.9753, 0.6622, 0.4293], ["Er", 0.7327, 0.8097, 0.5406], ["O", 0.7088, 0.1306, 0.8712], ["O", 0.2691, 0.3257, 0.5543], ["O", 0.1725, 0.8671, 0.898], ["O", 0.8973, 0.4979, 0.5008], ["O", 0.4941, 0.6101, 0.7706], ["Y", 0.5512, 0.2502, 0.9282], ["Y", 0.5395, 0.732, 0.9297], ["O", 0.468, 0.3481, 0.7573], ["Y", 0.232, 0.2378, 0.9699], ["O", 0.5779, 0.1373, 0.09], ["O", 0.4027, 0.8466, 0.9976], ["O", 0.9722, 0.4052, 0.7707], ["O", 0.3939, 0.3388, 0.0089], ["O", 0.8381, 0.3074, 0.0611], ["O", 0.959, 0.1579, 0.7602], ["Y", 0.6488, 0.2446, 0.4984], ["Y", 0.3798, 0.4534, 0.4632], ["Y", 0.9167, 0.3191, 0.4457], ["Er", 0.7849, 0.9956, 0.0275], ["O", 0.299, 0.0861, 0.5043], ["O", 0.2178, 0.6198, 0.8412], ["O", 0.7155, 0.6178, 0.6193], ["Y", 0.2585, 0.7222, 0.0161], ["O", 0.7486, 0.3365, 0.6529], ["Y", 0.1099, 0.7564, 0.7503], ["Y", 0.3779, 0.1977, 0.6645], ["O", 0.3214, 0.8592, 0.4022], ["O", 0.8451, 0.1006, 0.1864], ["O", 0.3548, 0.415, 0.2775], ["O", 0.622, 0.6231, 0.0624], ["O", 0.0489, 0.2027, 0.5295], ["O", 0.5851, 0.6002, 0.3], ["O", 0.3763, 0.0509, 0.2484], ["Y", 0.1895, 0.9292, 0.5277], ["Y", 0.2062, 0.0258, 0.1526], ["O", 0.1212, 0.6022, 0.0767], ["O", 0.5062, 0.8682, 0.7852], ["O", 0.0022, 0.6831, 0.6114], ["Er", 0.7145, 0.7379, 0.1926], ["O", 0.6, 0.3757, 0.1308], ["O", 0.0447, 0.3325, 0.3051], ["Y", 0.7033, 0.2327, 0.2096], ["O", 0.3564, 0.6784, 0.212], ["Y", 0.0503, 0.0157, 0.8542], ["Y", 0.8243, 0.2793, 0.8197], ["O", 0.2305, 0.2314, 0.1902], ["Y", 0.3621, 0.4848, 0.8513], ["O", 0.6467, 0.8689, 0.0318], ["O", 0.8131, 0.1626, 0.4775], ["O", 0.5469, 0.8431, 0.5194], ["Y", 0.0792, 0.4986, 0.9121], ["O", 0.0841, 0.0769, 0.2955], ["O", 0.8524, 0.6221, 0.112], ["Y", 0.9348, 0.9593, 0.3016], ["O", 0.0953, 0.3632, 0.0475], ["Y", 0.1633, 0.4546, 0.2063], ["O", 0.8527, 0.9231, 0.4589], ["O", 0.3345, 0.075, 0.0178], ["O", 0.4628, 0.1146, 0.8179], ["O", 0.7653, 0.9384, 0.6751], ["O", 0.5577, 0.4206, 0.5167], ["Y", 0.4209, 0.2378, 0.1918], ["Y", 0.2015, 0.7504, 0.2933], ["Y", 0.6123, 0.0191, 0.7403], ["Y", 0.496, 0.966, 0.1164], ["O", 0.0534, 0.9379, 0.6699], ["Er", 0.7469, 0.4762, 0.0487], ["O", 0.4024, 0.5993, 0.9927], ["O", 0.7509, 0.3573, 0.3531], ["O", 0.5526, 0.187, 0.3382], ["O", 0.0848, 0.1117, 0.0212], ["Y", 0.7066, 0.5275, 0.4298], ["Y", 0.9713, 0.7513, 0.0402], ["O", 0.5361, 0.113, 0.5839], ["Y", 0.3406, 0.965, 0.8552], ["O", 0.5651, 0.8786, 0.2726]]}, "structure_after_r2scan": {"lattice_angstrom": [[11.801, 0.16, -0.433], [0.16, 11.385, 0.195], [-0.433, 0.195, 11.231]], "sites_fractional": [["O", 0.3775, 0.6429, 0.4653], ["Y", 0.4806, 0.7604, 0.3309], ["O", 0.7947, 0.6948, 0.3858], ["O", 0.2088, 0.3678, 0.8199], ["Y", 0.9992, 0.2284, 0.1329], ["Y", 0.1817, 0.2129, 0.4072], ["O", 0.0702, 0.8112, 0.4047], ["Y", 0.0852, 0.2725, 0.7021], ["O", 0.1448, 0.8334, 0.1573], ["O", 0.1382, 0.5634, 0.3573], ["Y", 0.4513, 0.0234, 0.4445], ["O", 0.209, 0.1282, 0.787], ["Y", 0.604, 0.4786, 0.7095], ["O", 0.9143, 0.9169, 0.9399], ["O", 0.6814, 0.4182, 0.8894], ["Y", 0.4869, 0.5238, 0.1496], ["Y", 0.4161, 0.761, 0.6148], ["Y", 0.8903, 0.0561, 0.5918], ["O", 0.8554, 0.8533, 0.1587], ["Y", 0.8813, 0.5617, 0.6932], ["O", 0.2572, 0.834, 0.6686], ["O", 0.9668, 0.6529, 0.8587], ["Y", 0.9794, 0.6436, 0.4258], ["Er", 0.7357, 0.819, 0.533], ["O", 0.7122, 0.1401, 0.8866], ["O", 0.2752, 0.3311, 0.541], ["O", 0.1671, 0.8631, 0.8982], ["O", 0.8967, 0.4868, 0.5073], ["O", 0.474, 0.6159, 0.75], ["Y", 0.5602, 0.262, 0.943], ["Y", 0.5337, 0.7289, 0.914], ["O", 0.4708, 0.3537, 0.7581], ["Y", 0.2375, 0.2262, 0.968], ["O", 0.5881, 0.1344, 0.107], ["O", 0.4036, 0.8373, 0.9836], ["O", 0.9693, 0.4051, 0.7773], ["O", 0.3926, 0.3292, 0.0102], ["O", 0.8695, 0.3256, 0.0274], ["O", 0.9482, 0.1604, 0.7623], ["Y", 0.6361, 0.2465, 0.5339], ["Y", 0.3796, 0.4597, 0.4528], ["Y", 0.9153, 0.3259, 0.4195], ["Er", 0.7837, 0.998, 0.0289], ["O", 0.2962, 0.0877, 0.527], ["O", 0.2083, 0.6159, 0.8411], ["O", 0.7107, 0.6275, 0.6174], ["Y", 0.2606, 0.7207, 0.0231], ["O", 0.7413, 0.3525, 0.6612], ["Y", 0.1001, 0.758, 0.7448], ["Y", 0.3709, 0.2053, 0.6812], ["O", 0.3203, 0.8694, 0.4198], ["O", 0.8549, 0.1074, 0.1885], ["O", 0.3656, 0.4179, 0.2652], ["O", 0.6315, 0.6218, 0.0594], ["O", 0.036, 0.203, 0.5277], ["O", 0.5877, 0.6072, 0.2998], ["O", 0.4069, 0.0253, 0.2528], ["Y", 0.1701, 0.9414, 0.5199], ["Y", 0.2212, 0.0135, 0.178], ["O", 0.1253, 0.5976, 0.079], ["O", 0.484, 0.8698, 0.7601], ["O", 0.9834, 0.6834, 0.6087], ["Er", 0.7272, 0.7245, 0.1966], ["O", 0.602, 0.3629, 0.1279], ["O", 0.0482, 0.3289, 0.2947], ["Y", 0.702, 0.2156, 0.2483], ["O", 0.3556, 0.6837, 0.2042], ["Y", 0.0445, 0.0132, 0.8642], ["Y", 0.8242, 0.2875, 0.8366], ["O", 0.2449, 0.2138, 0.2222], ["Y", 0.3543, 0.4861, 0.8424], ["O", 0.6389, 0.9001, 0.963], ["O", 0.7888, 0.1908, 0.4509], ["O", 0.5527, 0.8504, 0.4971], ["Y", 0.0824, 0.4954, 0.9125], ["O", 0.105, 0.0494, 0.3331], ["O", 0.8652, 0.6126, 0.1238], ["Y", 0.9473, 0.947, 0.2988], ["O", 0.1168, 0.3529, 0.0475], ["Y", 0.1731, 0.4485, 0.2075], ["O", 0.8516, 0.9348, 0.4488], ["O", 0.3274, 0.0596, 0.0274], ["O", 0.4597, 0.1087, 0.8423], ["O", 0.7478, 0.9599, 0.6588], ["O", 0.5584, 0.4283, 0.5121], ["Y", 0.4262, 0.2313, 0.1987], ["Y", 0.218, 0.73, 0.3228], ["Y", 0.6105, 0.0077, 0.7754], ["Y", 0.5002, 0.9699, 0.0908], ["O", 0.0401, 0.9451, 0.6653], ["Er", 0.7552, 0.4651, 0.0775], ["O", 0.4066, 0.5959, 0.9853], ["O", 0.7732, 0.3959, 0.2942], ["O", 0.5479, 0.1965, 0.36], ["O", 0.0935, 0.1041, 0.0331], ["Y", 0.7084, 0.5269, 0.4334], ["Y", 0.9726, 0.7436, 0.0437], ["O", 0.5264, 0.1211, 0.6092], ["Y", 0.3275, 0.9573, 0.841], ["O", 0.5939, 0.8531, 0.2224]]}, "run_times": ["r²SCAN and HSE06 on the channel's crystal in our DFT code (8 atoms): 8 s on 16 vCPUs (Intel Xeon).", "melt, quench and vibrations of the glass with PET-MAD, 6 runs (100 atoms): 1,072 to 1,211 s each on 4 vCPUs (Intel Xeon).", "r²SCAN relaxation of the glass in our DFT code, 6 runs (100 atoms): 222 to 445 s each on 16 vCPUs (AMD EPYC, Intel Xeon).", "levels of the glass in our DFT code, once with HSE06 and twice with dielectric-dependent PBE0, 6 runs (100 atoms): 214 to 324 s each on 16 vCPUs (AMD EPYC).", "melt and quench of the insulator on the channel with PET-MAD, 10 runs (275 atoms): 852 to 2,474 s each on 16 vCPUs (AMD EPYC, Intel Xeon).", "r²SCAN relaxation of the stack in our DFT code, 10 runs (371 atoms): 258 to 572 s each on 16 vCPUs (AMD EPYC, Intel Xeon)."]}